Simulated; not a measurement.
{"formula": "Sc6VO12", "space_group": "R-3", "property": "electric field gradients and quadrupole couplings", "method": {"name": "r²SCAN", "program": "dft", "known_error": "In our tests on 74 crystals, none a known magnet or with a U, 83 quadrupole couplings lay typically 10% from the measured ones, but small ones can be far off, and in four salts with nearly degenerate d orbitals Fe's Mössbauer splittings were mostly 1.6 to 3 times too large."}, "notes": ["The gradients are for atoms at rest. Vzz is the tensor's principal value of largest size. A coupling is the size of eQVzz/h, for the isotope's tabulated quadrupole moment Q (Stone, IAEA, INDC(NDS)-0833, 2021). A site's number counts its element's sites in the structure's order.", "The gradients are those of the magnetic state, whose order, uneven filling of the orbitals or slight distortion can give a site a gradient or an asymmetry that the structure's symmetry forbids. Where it makes a site's atoms differ, the largest is given. An NQR line leaves out the hyperfine field of that order, which would split it.", "The remaining notes are on the crystal's structure and ground state.", "Without a U, r²SCAN can turn an insulating oxide or halide with moments into a metal.", "r²SCAN can give a metal moments that are too large, or that the real one lacks, and can choose the wrong order."], "caution": "Some of these results are doubtful; see the notes after them.", "structure": {"cell": {"a": 9.141, "c": 8.687}, "sites": [["Sc", "18f", 0.04, 0.2554, 0.6435], ["V", "3a", 0, 0, 0], ["O", "18f", 0.0281, 0.2186, 0.3966], ["O", "18f", 0.0325, 0.1872, 0.8836]], "relaxed_in": "r²SCAN", "starting_structure": "a calculated one from the Alexandria database"}, "values": {"sites": {"Sc": {"Vzz_1e21_V_per_m2": -5.29, "asymmetry": 0.48, "isotope": "45Sc", "quadrupole_coupling_size_MHz": 28.1, "highest_NQR_line_MHz": 5.89}, "V": {"Vzz_1e21_V_per_m2": 2.24, "asymmetry": 0.0, "Vzz_axis": "along c", "isotope": "51V", "quadrupole_coupling_size_MHz": 2.81, "highest_NQR_line_MHz": 0.602}, "O1": {"Vzz_1e21_V_per_m2": -1.51, "asymmetry": 0.93, "isotope": "17O", "quadrupole_coupling_size_MHz": 0.933, "highest_NQR_line_MHz": 0.25}, "O2": {"Vzz_1e21_V_per_m2": -1.67, "asymmetry": 0.32, "isotope": "17O", "quadrupole_coupling_size_MHz": 1.03, "highest_NQR_line_MHz": 0.303}}}, "ground_state": {"method": "r²SCAN", "program": "dft", "energy_above_hull_meV_per_atom": 100, "magnetic_order": "ferromagnetic"}, "notes_on_the_results": {"notes": ["By Löwdin's projections, V's d orbitals hold 3.10 electrons, and dxy + dx²−y² − (dxz + dyz)/2 − dz² is +0.03, with z along the axis of Vzz. These counts move charge from anions to cations, so they compare only between sites with like neighbours, and to about 0.03 electron. A positive imbalance makes Vzz more positive, but uneven p orbitals, which aren't counted, often outweigh it.", "At Sc, O1 and O2, a coarser mesh of k-points may change the gradient by up to a quarter, or by 0.04 × 10²¹ V/m² where it is small.", "Where the asymmetry is near 1, Vzz's sign and axis say little.", "The remaining notes are on the crystal's structure and ground state.", "The ground state's Fermi level lies about 0.2 eV below a gap of about 2.1 eV, with 1 hole between them for every 19 atoms."]}, "run_times": {"this_property": ["r²SCAN single point with electric field gradients, 2 runs (19 atoms, spin-polarised): 47 s (8×8×8 k-mesh) and 72 s (1,024 k-points) on 16 vCPUs (AMD EPYC).", "r²SCAN single point (19 atoms, 8×8×8 k-mesh, spin-polarised): 47 s on 16 vCPUs (AMD EPYC).", "Together these used 44 vCPU-minutes."]}}